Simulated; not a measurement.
{"title": "Electromigration: the electrons' wind on Zr as it jumps into a vacancy of Zr2Si", "method": "Plane-wave PAW DFT, at 570 eV with a Fermi–Dirac smearing of 0.1 eV and no spin–orbit coupling, in a cell of 96 sites at the cold lattice. r²SCAN relaxed this named jump's ends, from shaken starts, and its path, by a nudged elastic band of five images that also tried three routes to the side, and searched its start and top for lower electronic states. Other routes through the crystal weren't searched here. On a spline through that band, and with no further relaxation, 13 images gave self-consistent Hamiltonians on 4×4×4 k-points, which the program projected on s, p and d orbitals on 2×2×2. The highest energy is that of a parabola through the top three. The wind is from our own script, and not from that program. It sets each Hamiltonian into the infinite crystal, solves for the scattered waves at the Fermi level (broadened by 0.06 eV) to all orders, fills them as a current would with one relaxation time for all, in both spins, and sums their work on the atom and its yielding neighbours. Between images it interpolates the Hamiltonians by a cubic, and takes more points of that wherever the force peaks. PBEsol and RPBE take the same path, scaled to each one's own volume of the crystal, and start from the same spin state. This is a jump in the bulk, whereas atoms in a thin line mostly move along its boundaries and faces.", "our tests": "From cells of 64 sites to ones of 108 or 125, r²SCAN's K changed by 1 to 11% for the own atoms of Al, Cu and Mo, by 9 µΩ·cm (over half of a value near zero) for Rh's, and by 40% for Ni in NiAl. From about 100 sites to twice as many, it changed by 7% for that jump and by 4% for one of Al in CuAl2. Twice as many images changed it by 2% or less for Mn in Cu and Nb in Al3Nb, by 3 and 12 µΩ·cm (17% and nearly all, of values near zero) for Ir in IrAl and Rh in RhSi, and by 6 to 48% for Co in Cu, Rh, Ir, W and Co2Si, whose electronic state seems to switch on the way. A band of 11 images changed it by at most 5% in five crooked jumps, and twice the broadening raised Mo's by 11%. On unrelaxed jumps in PBEsol, a rough second route through the program's own linear response gave the force at the top within about 15% in Cu and Al and 35% in Mo. The single relaxation time is untested, and matters most where electrons and holes nearly cancel.", "lab check": "This method missed its lab check. Against 14 firmly measured effective charges times resistivities, nearly all in noble or simple metals, the main method had the wrong sign in 1 (sodium, whose cold cell distorted), and erred by a factor of 1.7 on average, with a wrong sign counted as tenfold. Against 14 less certain ones it had the wrong sign in 4, and the factor was 3.3. In transition metals its sign was wrong in 3 of 4. Most measurements include the direct force, and laboratories differ severalfold. We found none for Ru, Mo, Rh, Ir, W or a compound.", "host": {"formula": "Zr2Si", "structure": "CuAl2 type", "space group": "I4/mcm (140)", "a, b and c in r²SCAN, Å": [6.627, 6.627, 5.302]}, "jump": {"sites": "from the Zr site to another", "length, Å": 3.53, "in units of a, b and c": [0.18, -0.5, 0.0], "its path, in r²SCAN": "With its copies this jump leads only within layers."}, "result": {"about": "K is the current's work over the whole jump, divided by the jump's length, the charge e and the current density. It's negative where the atom is pushed along the electrons' flow, towards the anode, and K over the metal's resistivity is the wind's part of this jump's effective charge Z*. The field's direct force isn't in it. An element's measured Z* combines all the jumps that carry it through the crystal, and a solute's also has the flow of vacancies around it.", "the wind's coefficient K, in µΩ·cm, for a current along the jump": {"r²SCAN": -88, "PBEsol": -68, "RPBE": -77}, "K with the Fermi level 0.05 eV lower and higher, in r²SCAN": [-128, -56], "direction": "As calculated, with the current along the jump, the wind pushes it along the electrons' flow in each method, and their range is 26% of their mean. K's real sign may be the opposite, since this method often had the wrong sign against the few, uncertain measurements in transition metals. This record's doubts may reach the sign too.", "the size of its mean force at 10 MA/cm², in r²SCAN, eV/µm": 0.088, "the highest energy over the start, with no current, eV": {"r²SCAN": 3.06, "PBEsol": 2.94, "RPBE": 2.82}, "rates": {"about": "The common logarithm of (kT/h) exp(−E/kT), per second, for this jump once the vacancy is there, with the highest energy as E. The prefactor is assumed, so it may be a power of ten or two off. In our tests, larger cells changed such barriers by up to 7%, or by up to about 2.5 powers of ten at 105 °C.", "105 °C": {"r²SCAN": -27.9, "PBEsol": -26.3, "RPBE": -24.7}, "400 °C": {"r²SCAN": -9.8, "PBEsol": -8.9, "RPBE": -8.0}}}, "along the path, in r²SCAN": {"the atom's progress along the jump at each image, Å": [-0.02, 0.24, 0.51, 0.8, 1.12, 1.45, 1.77, 2.1, 2.41, 2.73, 3.04, 3.3, 3.53], "energy at each image, eV": [0.0, 0.27, 0.97, 1.86, 2.64, 3.02, 3.0, 2.66, 2.11, 1.41, 0.71, 0.19, 0.0], "K in each stretch between images, µΩ·cm": [77, 57, -178, -393, -367, -79, -14, -4, -63, -141, 13, 187], "its nearest atoms in r²SCAN, Å": {"at the start": ["2 Si at 2.81", "2 Si at 2.84", "1 Zr at 3.00", "2 Zr at 3.15", "2 Zr at 3.36"], "at the top": ["2 Si at 2.61", "1 Zr at 2.77", "2 Zr at 2.92"]}, "the whole defect's resistivity, µΩ·cm per at.%": {"by our script, with Ziman's formula, along the jump": {"at the start": 102.0, "at the middle image": 172.0}, "at the start, as a mean over directions": {"by that formula": 77.9, "by the program's own solver, in r²SCAN": 73.2}}}, "doubts": ["Some of these results are doubtful; see the notes after them."], "series": ["The electrons' wind on the host atoms in conductors for wiring"], "structures, in r²SCAN": {"crystal": {"primitive vectors, Å": [[0.0, 0.0, -5.3025], [3.3133, -3.3133, -2.6512], [-3.3133, -3.3133, 2.6512]], "atoms, Å": ["Zr 1.0452 -2.2681 -2.6512", "Zr -1.0452 -2.2681 0", "Zr 1.0452 -4.3585 -5.3025", "Zr -1.0452 -4.3585 -2.6512", "Si 0 0 -1.3256", "Si 0 0 -3.9768"], "supercell, in primitive vectors": [[0, 2, 2], [-2, 2, -2], [-1, 0, 2]]}, "the jump's two sites, Å": [[1.0452, -2.2681, -2.6512], [2.2681, -5.5815, -2.6512]], "the atom and its nearest at the start, from its first site": ["Zr 0.007 0.024 0", "Si -1.044 2.27 1.327", "Si -1.045 2.27 -1.327", "Si 2.27 -1.071 1.319", "Si 2.27 -1.072 -1.319", "Zr -2.115 -2.098 0", "Zr 1.229 1.218 -2.645", "Zr 1.229 1.218 2.646", "Zr -2.075 -0.017 -2.64", "Zr -2.075 -0.016 2.64", "Zr 0.028 -2.119 -2.633", "Zr 0.027 -2.118 2.635", "Zr 3.313 1.198 0", "Zr 1.222 3.32 0", "Zr -3.308 1.217 0.001", "Si -1.042 2.264 -3.968", "Si -1.043 2.264 3.969"], "the atom and its nearest at the top, from its first site": ["Zr 0.363 -1.533 0", "Si 2.414 -1.018 1.523", "Si 2.414 -1.019 -1.522", "Zr -2.327 -2.19 0", "Zr 0.03 -2.111 2.842", "Zr 0.031 -2.111 -2.842", "Si -0.967 -4.267 1.285", "Si -0.967 -4.268 -1.286", "Zr -2.062 -0.051 -2.63", "Zr -2.062 -0.051 2.63", "Zr 1.2 1.187 2.637", "Zr 1.2 1.187 -2.637", "Zr 3.326 1.176 0", "Zr 4.502 -2.088 0.001", "Si -1.039 2.241 -1.32", "Si -1.039 2.242 1.32", "Zr 3.325 -3.333 2.722", "Zr 3.325 -3.333 -2.723", "Si 2.315 -1.03 4.027", "Si 2.315 -1.03 -4.028", "Zr -3.304 1.185 0.001"]}, "notes_on_the_results": {"doubts": ["The search found moments, which the wind's runs have, but the path was relaxed without them."]}, "run_times": ["r²SCAN relaxation of the perfect crystal (6 atoms): 19 s on 8 vCPUs (Intel Xeon).", "r²SCAN relaxations and nudged elastic band in the DFT code (95 atoms): 6,403 s on 16 vCPUs (Intel Xeon).", "r²SCAN single points along a jump, with their models in local orbitals, in the DFT code, in which at least one calculation stopped for want of memory (95 atoms): 25,112 s on 16 vCPUs (Intel Xeon).", "r²SCAN single points along a jump, with their models in local orbitals, in the DFT code (95 atoms): 1,264 s on one H100.", "PBEsol stresses of the perfect crystal, for its volume, in the DFT code (6 atoms): 87 s on 8 vCPUs (Intel Xeon).", "PBEsol single points along a jump, with their models in local orbitals, in the DFT code (95 atoms): 12,527 s on 16 vCPUs (AMD EPYC 9755).", "RPBE stresses of the perfect crystal, for its volume, in the DFT code (6 atoms): 87 s on 8 vCPUs (Intel Xeon).", "RPBE single points along a jump, with their models in local orbitals, in the DFT code (95 atoms): 9,894 s on 16 vCPUs (Intel Xeon 6975P-C).", "r²SCAN residual resistivity in the DFT code (95 atoms): 2,502 s on 16 vCPUs (Intel Xeon)."]}